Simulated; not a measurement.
{"formula": "KCd(CO3)F", "space_group": "P-6c2", "property": "dielectric response", "method": {"name": "r²SCAN perturbation theory, at 0 K", "program": "dft", "known_error": "In our tests against measurements, in r²SCAN, electronic permittivities of main-group and closed-shell compounds were typically 4% too high (65 crystals), and static ones under 20 were 4% off (85, mostly measured at room temperature)."}, "notes": ["The indices and the reflectance, at normal incidence, hold well below the gap and above the vibrations, and the polarisability is by Clausius and Mossotti's relation. A single permittivity is a mean over directions, and the single index and the reflectance follow from the mean electronic permittivity. The principal indices are listed lowest first, and the birefringence is their spread.", "Tensors have x along a and y in the plane of a and b, and a Born tensor is that of the atom at its site's listed position, with a row for each direction of the field.", "The listed frequencies are harmonic, at Γ and transverse, with each degenerate set given once. Stability away from Γ wasn't calculated.", "The static permittivity is for a cell that keeps its shape, so it leaves out any part from a piezoelectric strain.", "The remaining notes are on the crystal's structure and ground state.", "The gap in r²SCAN is typically 20 to 30% too narrow, by our tests."], "caution": "The crystal's structure or ground state is in some doubt; see the notes after the results.", "structure": {"cell": {"a": 5.124, "c": 8.9}, "sites": [["K", "2a", 0, 0, 0], ["Cd", "2d", "1/3", "2/3", 0.25], ["C", "2f", "2/3", "1/3", 0.25], ["O", "6k", 0.3858, 0.1308, 0.25], ["F", "2c", "1/3", "2/3", 0]], "relaxed_in": "r²SCAN", "starting_structure": "a measured one from the Crystallography Open Database"}, "values": {"static_permittivity": 7.56, "electronic_permittivity": 2.52, "ionic_permittivity": 5.05, "refractive_index": 1.59, "principal_refractive_indices": [1.5, 1.629, 1.629], "birefringence": 0.129, "reflectance_below_the_gap": 0.051, "electronic_polarisability_Å3_per_formula_unit": 8.12, "static_permittivity_tensor": [[8.76, 0, 0], [0, 8.76, 0], [0, 0, 5.18]], "electronic_permittivity_tensor": [[2.65, 0, 0], [0, 2.65, 0], [0, 0, 2.25]], "born_charges_e": [{"site": "K", "mean": 1.21, "tensor": [[1.16, 0, 0], [0, 1.16, 0], [0, 0, 1.29]]}, {"site": "Cd", "mean": 2.37, "tensor": [[2.4, 0.16, 0], [-0.16, 2.4, 0], [0, 0, 2.32]]}, {"site": "C", "mean": 2.06, "tensor": [[2.99, -0.56, 0], [0.56, 2.99, 0], [0, 0, 0.2]]}, {"site": "O", "mean": -1.48, "tensor": [[-1.69, -0.36, 0], [-0.66, -2.07, 0], [0, 0, -0.67]]}, {"site": "F", "mean": -1.21, "tensor": [[-0.92, 0, 0], [0, -0.92, 0], [0, 0, -1.8]]}], "infrared_active_frequencies_cm-1": [62, 106, 122, 128, 165, 219, 221, 396, 728, 728, 844, 1438, 1441], "permittivity_that_each_adds": [0.0, 2.66, 0.07, 0.01, 0.76, 0.0, 1.11, 0.19, 0.0, 0.01, 0.01, 0.0, 0.2], "other_optical_frequencies_cm-1": [85, 99, 145, 160, 165, 177, 215, 243, 267, 433, 851, 1085, 1085], "highest_polar_longitudinal_frequency_cm-1": 1526}, "measured": ["The measured highest infrared-active phonon that isn't an LO mode is 1432 cm⁻¹, the peak of a broad band, by infrared spectroscopy, on a powder in KBr (Zou et al., RSC Advances, 2015).", "A measured frequency includes anharmonicity, which a harmonic one leaves out, and a mode that the measurement doesn't see can lie higher."], "ground_state": {"method": "r²SCAN", "program": "dft", "energy_above_hull_meV_per_atom": 0, "magnetic_order": "none"}, "notes_on_the_results": {"notes": ["Of the 5.05 that the ions add to the mean permittivity, 2.66 comes from the vibration at 106 cm⁻¹ (kinetic energy 60% F and 40% K), 1.11 from that at 221 cm⁻¹ (57% O, 26% Cd and 14% C) and 0.76 from that at 165 cm⁻¹ (44% O, 41% K and 12% C). The polar vibrations' mean frequency, weighted by what each adds and taken over inverse squares, is 131 cm⁻¹.", "The lowest optical vibration's kinetic energy is 71% Cd and 23% O, and the highest one's 73% C and 27% O.", "The remaining notes are on the crystal's structure and ground state.", "Learned potentials relaxed some other structures of this formula and put them higher, and DFT didn't calculate them, so one may still be lower."]}, "run_times": {"this_property": ["r²SCAN DFPT Γ-point phonons, permittivity and Born charges with their ground state (14 atoms, 75 k-points, further k-points of its own for the field's response): 28 s on 16 vCPUs (AMD EPYC)."]}}